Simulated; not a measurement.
{"formula": "Ti2MoCo", "space_group": "P4/mmm", "property": "optical response and colour of a metal", "method": {"name": "r²SCAN", "program": "dft", "known_error": "In our tests on 21 metals, its reflectance near 633 nm missed the measured one by 4 percentage points in the median, but by 19 to 28 in copper, TiN and AuAl₂, and in an earlier test by 38 in VN."}, "notes": ["The spectrum is that of independent particles, without local fields or spin–orbit coupling. The free electrons' damping isn't calculated, but taken as 0.1 eV. The transitions between bands are smeared by 0.1 eV, and their lifetimes, which would smooth peaks and dips, are left out.", "A reflectance is a flat surface's at normal incidence, and the colour is that of its mirror reflection in daylight. They and ε are means over polarisations. The film is free-standing and has that mean ε, and the sunlight is AM1.5G. The sphere is far smaller than the wavelength, and a value for a range is a mean over photon energy.", "These are the figures of the magnetic order that is given, and can change much with that order. The plasma energy and colour can be far off if the moments are false.", "The lowest plasmon is taken as the first energy at which ε₁ rises through zero with an ε₂ under 2, or under 5 if that zero is sharp. The strongest peak of energy loss can lie far higher. Over 8 eV ε₁ often grazes zero, so the plasmon can be many eV wide, and another zero could have counted. Its energy hasn't been tested against measurement.", "The remaining notes are on the crystal's structure and ground state.", "r²SCAN puts the magnetic metals Cr, Fe and Co too low in energy beside many of their compounds, so one that has been made can seem unstable, most of all where that element is among its competing phases.", "r²SCAN can give a metal moments that are too large, or that the real one lacks, and can choose the wrong order."], "structure": {"cell": {"a": 4.328, "c": 3.077}, "sites": [["Ti", "2e", 0, 0.5, 0.5], ["Mo", "1a", 0, 0, 0], ["Co", "1c", 0.5, 0.5, 0]], "relaxed_in": "r²SCAN", "starting_structure": "a calculated one from the Open Quantum Materials Database"}, "values": {"unscreened_plasma_energy_of_free_electrons_eV": 5.47, "least_unscreened_plasma_energy_over_polarisations_eV": 4.88, "polarisation_of_plasmon_and_onset": "along c", "lowest_plasmon_eV": 14.77, "interband_onset_eV": null, "reflectance_percent": {"450 nm": 58, "550 nm": 59, "633 nm": 58, "650 nm": 59}, "permittivity_at_633_nm": {"ε1": 4.1, "ε2": 30}, "interband_ε2": {"0.5 eV": 80, "0.75 eV": 45, "1 eV": 28, "1.25 eV": 25, "1.5 eV": 25, "2 eV": 29, "3 eV": 20, "5 eV": 11}, "colour_CIELAB": {"L*": 81, "a*": -2, "b*": 0, "C*": 2}, "sunlight_absorbed_by_an_opaque_piece_percent": 38, "daylight_through_a_10_nm_film_percent": 14, "width_of_hyperbolic_range_eV": 0.0, "absorption_of_a_small_sphere_in_water_um2_per_um3": {"400 to 700 nm": 9.8, "700 to 1350 nm": 4.7}, "mean_interband_ε2_from_800_to_2500_nm": 36}, "ground_state": {"method": "r²SCAN", "program": "dft", "energy_above_hull_meV_per_atom": 62, "magnetic_order": "ferromagnetic"}, "notes_on_the_results": {"notes": ["The free electrons' plasma energy is 5.47 eV (4.9 across c and 6.5 along c). The plasmon is given for light polarised along c, where the crystal conducts best. That polarisation's ε₁ first rises through zero at 1.42 eV, but with an ε₂ of 23 that is too damped to count as a plasmon. The lowest zero that is sharp, or has little loss, is the plasmon at 14.77 eV.", "Up to 8 eV, the mean ε₂ of the transitions between bands has a local peak of 31 at 1.8 eV. For light polarised along c, the ε₂ of the transitions between bands is already over 1 at 0.3 eV, the lowest energy that is looked at, so no onset is given. A clear window, in which it stays under 1 just above the plasmon, is looked for only where the plasmon lies under 5 eV.", "The absorption of a small sphere of it in water has no strong, clear peak between 0.5 and 5 eV, but rises to 38 μm² per μm³ by 5 eV. The sphere's plasmon needs ε₁ near −3.5 and a small ε₂.", "From 2.90 eV to 3.47 eV, ε₁ is negative for one polarisation and positive for another, and that is the widest of several such stretches. But to count as hyperbolic it has to be larger in size than ε₂ in both, and no such range is 0.05 eV wide. Within that stretch it comes nearest at 3.28 eV, where ε is 2.4 + 22i across c and −3.5 + 17i along c."]}, "run_times": {"this_property": ["r²SCAN single point with independent-particle optics (4 atoms, 3,584 k-points, 896-point k-mesh for the optics, 69 bands, k·p interpolation between the k-points, spin-polarised): 2.7 min on 4 vCPUs (Intel Xeon)."]}}